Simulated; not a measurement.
{"what": "Modifying a surface, as before an etch: added F, on bare Al(111)", "coverage": "1 F atom in the cell, which is 1.2 per nm², or 1/12 for each (1×1) cell of the unreconstructed face", "series": "The coverage changes, through 1, 3, 4, 6, 9, 12, 18 and 24 in the cell.", "method": "Plane-wave PAW DFT in our DFT code, with a smooth cutoff centred on 570 eV, a shifted 4×4 mesh, a dipole correction, and Gaussian smearing of 0.2 eV, extrapolated to zero. Slabs and gases were relaxed in r²SCAN+rVV10. RPBE and rev-vdW-DF2 are single points on the r²SCAN+rVV10 structures and lattice, and of those only rev-vdW-DF2 has dispersion. The cell keeps the untreated lattice, so a modified layer can be strained. Energies have no zero-point, thermal or spin–orbit terms, and none is a barrier. Each slab's energy had a search for lower electronic states, spin-polarised ones included. Each gas is the lowest of a few shapes, in each functional's own lowest spin, which needn't be the measured ground state.", "starting_surface": "Al₆₀, over 82.7 Å². The slab was cut from the bulk crystal, with 5 atomic layers. The lowest 2 are held at the bulk's places.", "search": "Basin hopping with short anneals, on the learned potentials PET-MAD-XS and PET-MAD-S (1.6), which have no spin, tried 6,128 structures, with the added atoms on the surface, in its bonds and beneath it. The lowest structures with other added elements were also tried here, first on a learned potential. The surface's own atoms could move, but none was added or lost. A structure didn't count if a molecule had come off, if two like added atoms had bonded, if one lay among the held atoms, or if it stood over 6 Å above the starting top. DFT calculated 5 of them and relaxed 2, with PET-MAD-S choosing the optimiser's steps. DFT ranked them without spin, apart from the few that had a search for lower states. The lowest in this cell needn't be the real surface's form, nor one that it can reach.", "known_errors": "This kind's check against measurements passed for structures, and missed for energies and levels. In r²SCAN+rVV10, 25 bond lengths of adatoms on metals, Si and Ge were off by a mean 1.3% (0.03 Å), and the commonest site was right in all 30 layers, though for I on Ni(100) the lowest structure was a rebuilt one, and not the measured overlayer. It overbound H, O, Cl and I on metals by a mean 12% of the bond to the free atom (0.41 eV in 14 cases, against a mark of 8%), and by 28% in the four with a halogen. On those 14, rev-vdW-DF2 erred by 12% and RPBE by 5%. They take the lowest calculated coverage, which can be below the measured one. In r²SCAN+rVV10, eight changes of a work function, ionisation energy or electron affinity were off by a mean 38% (0.51 eV, against a mark of 25%), and 11 of 12 measured signs were right. The largest error was 87% (2.6 eV), for O on diamond, where the search found a rebuilt layer that the real surface needn't have. Against nine measured enthalpies of reactions among main-group gases, the bare electronic energies were off by a mean 2% (0.16 eV) in r²SCAN+rVV10, 8% in RPBE, 5% in rev-vdW-DF2 and 2% in HSE06. Against four of tungsten's fluorides, which also lack spin–orbit coupling, r²SCAN+rVV10 overbound by a mean 7% (0.9 eV). Removal energies haven't been checked against measurements, and aren't etch rates. They can jump by several eV between coverages, with how well the hole heals. Of about 1,600 whose remaining atoms another calculation also reached, a fifth were over 10% lower with the rest in its lowest known form. RPBE's removal energies can be far below the others'. In one test each on Si, TiN and HfO₂, relaxing the slabs in RPBE at its own volume raised them by 1, 5 and 19% (up to 0.65 eV), which closed under a fifth of that difference. A second search, twice as hard and from another seed, ended over 0.05 eV a cell above or below the first in 3 of 78 plain overlayers, and in 33 of 76 rebuilt layers. Those 33 differed by a median 3% of the mean reaction energy (0.04 eV), and four by over 10%. On the same structures and one k-point, VASP differed from our DFT code by a mean 0.7% in both 173 reaction energies (0.01 eV) and 100 removal energies (0.03 eV).", "lowest_structure_in_r²SCAN+rVV10": "The added atoms lie on the surface, and break none of its back bonds.", "reaction_energies_eV (negative is downhill)": [{"reaction": "1/2 F₂(g) → F(surface)", "mean_from_the_starting_surface": {"r²SCAN+rVV10": -4.2, "RPBE": -3.84, "rev-vdW-DF2": -4.08}, "methods_on_its_sign": "they agree"}, {"reaction": "F(g) → F(surface)", "mean_from_the_starting_surface": {"r²SCAN+rVV10": -5.06, "RPBE": -4.82, "rev-vdW-DF2": -5.26}, "methods_on_its_sign": "they agree"}, {"reaction": "HF(g) → F(surface) + 1/2 H₂(g)", "mean_from_the_starting_surface": {"r²SCAN+rVV10": -1.39, "RPBE": -1.14, "rev-vdW-DF2": -1.37}, "methods_on_its_sign": "they agree"}], "taking_off_an_atom": {"about": "The energy to take one atom of the surface into the gas, alone or with ligands from within 5 Å. PET-MAD-S ranked up to 12 unlike atoms that have enough within that reach, mostly with only their own and the nearest others, and DFT relaxed what the easiest of those left behind. That had no further search, so each value is an upper bound on its reaction's energy in this cell. A lone atom was taken from a modified site. Bonds and moves are net changes, since a like atom can drop into the hole. Only these products were tried.", "from_this_surface": [{"leaves_as": "AlF(g)", "its_unpaired_electrons_in_r²SCAN+rVV10": 0, "energy_eV": {"r²SCAN+rVV10": 2.5, "RPBE": 1.78, "rev-vdW-DF2": 1.92}, "methods_on_the_sign": "they agree", "bonds_cut": {"Al–Al": 9, "Al–F": 1}, "its_ligands": "It had none of its 1 ligand, and took 1 from other atoms.", "atoms_tried": 2, "largest_move_of_the_rest_Å": 0.44}], "from_the_starting_surface": [{"leaves_as": "Al(g)", "its_unpaired_electrons_in_r²SCAN+rVV10": 1, "energy_eV": {"r²SCAN+rVV10": 4.39, "RPBE": 3.73, "rev-vdW-DF2": 3.83}, "methods_on_the_sign": "they agree", "bonds_cut": {"Al–Al": 9}, "atoms_tried": 1, "largest_move_of_the_rest_Å": 0.04}]}, "the_modified_layer": {"about": "All in r²SCAN+rVV10, as means over each group. For the surface's own atoms, two numbers are the values before and after the modification. Bonds are judged by distance. A back bond joins two of the starting surface's atoms, other than H and terminal groups, and counts as broken once it's 25% longer or another atom has gone into it. ICOHP (more negative for a stronger covalent bond, and not a bond energy) and the bond order ICOBI come from our DFT code's own, still provisional projection, and compare only between bonds of the same elements. Bader's charges are left out where their basins are in doubt. Löwdin's depend on the projection, and show only trends.", "added_atoms": [{"atoms": "1 F, bonded to 1 Al", "height_over_those_Å": 1.68, "Bader_charge_e": -0.91, "Löwdin_charge_e": -0.54, "F–Al": {"length_Å": 1.683, "ICOHP_eV": -6.81, "ICOBI": 0.56}}], "lowest_and_highest_added_atom_over_the_starting_top_Å": [2.09, 2.09], "mean_distance_to_the_nearest_like_added_atom_Å": {"F": 9.77}, "the_surface's_atoms": [{"atoms": "1 Al, bonded to 1 F of the added atoms", "rise_Å": 0.4, "Bader_charge_e": [0.01, 1.07], "change_of_Löwdin_charge_e": 0.49, "back_bonds_an_atom": {"before": 9.0, "kept": 9.0}, "kept_back_bonds": {"to": "Al", "length_Å": [2.833, 2.967], "ICOHP_eV": [-1.97, -1.62], "ICOBI": [0.305, 0.233]}}], "broken_back_bonds_in_the_cell": 0}, "levels_eV": {"work_function_before_and_after": {"r²SCAN+rVV10": [4.19, 4.76], "RPBE": [4.02, 4.58], "rev-vdW-DF2": [4.24, 4.8]}, "its_change": {"r²SCAN+rVV10": 0.57, "RPBE": 0.56, "rev-vdW-DF2": 0.56}}, "other_structures": {"others_that_r²SCAN+rVV10_relaxed_to_within_0.01_to_0.2_eV_a_cell": 1, "some_with_other_sites_or_bonds (which needn't be the next lowest)": [{"r²SCAN+rVV10_energy_above_this_one_eV_a_cell": 0.13, "added_atoms": "1 F bonded to 2 Al. Broken bonds of the surface's own: 0."}]}, "structure": {"about": "Relaxed in r²SCAN+rVV10, in Cartesian Å, and without its 36 deepest atoms.", "cell": [[9.77, 0.0, 0.0], [-4.885, 8.461, 0.0], [0.0, 0.0, 29.0]], "added": ["F 4.07 1.41 13.38"], "others": ["Al 4.07 1.41 11.70", "Al 4.07 7.05 11.29", "Al -0.81 4.23 11.29", "Al 1.63 5.64 11.28", "Al 8.95 1.41 11.28", "Al -3.25 5.65 11.28", "Al 1.64 8.45 11.26", "Al 1.61 2.82 11.26", "Al 1.62 0.00 11.26", "Al -0.81 7.04 11.26", "Al 4.08 4.24 11.26", "Al 6.52 2.83 11.26", "Al 3.27 2.80 8.96", "Al 5.67 1.41 8.96", "Al 3.27 0.02 8.96", "Al 3.25 8.46 8.94", "Al 0.82 4.22 8.94", "Al 3.26 5.63 8.93", "Al 8.14 2.82 8.93", "Al -4.07 7.05 8.93", "Al -1.63 5.64 8.93", "Al 0.81 7.05 8.93", "Al 0.81 1.41 8.93", "Al 5.70 4.23 8.92"]}, "run_times": ["r²SCAN+rVV10 relaxation of the starting surface in our DFT code, with other functionals' single points (60 atoms): 284 s on 16 vCPUs (AMD EPYC).", "r²SCAN+rVV10 relaxations of a gas in our DFT code, with other functionals' single points, 6 runs (1 to 2 atoms): 29 to 1,851 s each on 8 vCPUs (AMD EPYC, Intel Xeon).", "relaxations with the treatment undone, on the learned potential PET-MAD-S (1.6): 25 s on 32 vCPUs (Intel Xeon).", "r²SCAN+rVV10 relaxations of the surfaces that products leave behind, in our DFT code, with other functionals' single points, 2 runs (59 atoms): 225 to 306 s each on 32 vCPUs (AMD EPYC, Intel Xeon).", "basin hopping on the learned potentials PET-MAD-XS and PET-MAD-S (1.6), 2 runs (61 atoms): 612 to 678 s each on 16 vCPUs (AMD EPYC, Intel Xeon).", "r²SCAN+rVV10 relaxations of a coverage's candidates in our DFT code, with other functionals' single points (61 atoms): 999 s on 32 vCPUs (Intel Xeon).", "relaxations with a learned potential, and not DFT (61 atoms): 1 s on one shared H100."]}